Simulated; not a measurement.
{"formula": "Ag2PbCuBr6", "space_group": "P1", "property": "relaxed structure and formation energy", "method": {"name": "r²SCAN+rVV10", "program": "dft"}, "notes": ["The values with spin–orbit coupling rest on a further run, with no atom moved and the spins started along c. All the others leave it out. In our tests on four compounds of Pb, formation energies lay 0.12 eV per atom below measured enthalpies on average without the coupling, and 0.03 below with it.", "The hull is built from a list of measured and predicted phases of these elements, in the same method. Most of those were relaxed by a learned potential and then loosely by DFT, which in a few left the potential's cell as it was.", "In our tests the cohesive energies of 22 transition metals missed by 0.4 eV per atom on average, and a compound carries its elements' errors in proportion.", "Without spin–orbit coupling, which lowers free atoms of Tl, Pb, Bi and Po, the cohesive energy is too high.", "The states at the Fermi level are averaged over about 0.1 eV.", "A label such as Ag1 counts that element's sites, in the structure's order.", "Our list of phases has no other structure of this formula, so none was compared.", "r²SCAN binds monovalent Cu in halides too weakly against divalent Cu and the metal, by 0.3 to 0.5 eV for each Cu atom in our tests against measurement. So it makes the real CuCl, CuBr and CuI unstable, and halides with less Cu too stable.", "Without a U, r²SCAN+rVV10 can turn an insulating oxide or halide with moments into a metal.", "r²SCAN+rVV10 can give a metal moments that are too large, or that the real one lacks, and can choose the wrong order."], "caution": "Some of these results are doubtful; see the notes after them.", "structure": {"cell": {"a": 6.877, "b": 6.913, "c": 7.4, "alpha": 63.61, "beta": 89.86, "gamma": 64.06}, "sites": [["Ag", "1a", 0, 0, 0], ["Ag", "1a", 0.5, 0.0023, 0.5337], ["Pb", "1a", 0.6917, 0.6092, 0.0886], ["Cu", "1a", 0.183, 0.6178, 0.5736], ["Br", "1a", 0.1161, 0.4783, 0.3333], ["Br", "1a", 0.2608, 0.7755, 0.7946], ["Br", "1a", 0.3894, 0.7989, 0.3347], ["Br", "1a", 0.5814, 0.1419, 0.801], ["Br", "1a", 0.7912, 0.091, 0.3073], ["Br", "1a", 0.9522, 0.4723, 0.7922]], "relaxed_in": "r²SCAN+rVV10", "before_relaxation": {"source": "a calculated one from the Alexandria database", "space_group": "P1", "cell": {"a": 6.949, "b": 7.217, "c": 7.463, "alpha": 63.69, "beta": 89.75, "gamma": 66.64}, "sites": [["Ag", "1a", 0, 0, 0], ["Ag", "1a", 0.4523, 0.032, 0.5112], ["Pb", "1a", 0.686, 0.5931, 0.0923], ["Cu", "1a", 0.1212, 0.6671, 0.5534], ["Br", "1a", 0.0937, 0.4753, 0.3478], ["Br", "1a", 0.25, 0.7842, 0.7885], ["Br", "1a", 0.3556, 0.8131, 0.321], ["Br", "1a", 0.6134, 0.0747, 0.8179], ["Br", "1a", 0.7713, 0.0773, 0.3078], ["Br", "1a", 0.9487, 0.4611, 0.8122]]}}, "values": {"formation_energy_eV_per_atom": -0.556, "energy_above_hull_meV_per_atom": 61, "cohesive_energy_eV_per_atom": 2.8, "band_gap_eV": 0.0, "states_at_fermi_level_per_eV_per_atom": 0.22, "unenhanced_sommerfeld_coefficient_mJ_per_K2_per_mol_of_atoms": 0.52, "density_g_per_cm3": 5.83, "volume_Å3_per_atom": 27.52, "magnetic_order": "ferromagnetic", "kind_of_order_is_decided_in_this_method": false, "net_moment_μB_per_formula_unit": 0.98, "formation_energy_with_spin_orbit_eV_per_atom": -0.526, "band_gap_with_spin_orbit_eV": 0.0, "states_at_fermi_level_with_spin_orbit_per_eV_per_atom": 0.23, "dimensions_of_bonding": 3, "is_polar": true, "nearest_neighbours_Å": {"Cu–Br": 2.47, "Ag–Br": 2.71, "Pb–Br": 2.94}, "neighbours": {"Ag1 and Ag2": "6 Br at 2.71 to 3.25 Å [AgBr₆ octahedron, uneven bonds, angles 70 to 103°]", "Pb": "6 Br at 2.94 to 3.11 Å [PbBr₆ octahedron, angles 82 to 100°]", "Cu": "6 Br (4 at 2.47 to 2.51 and 2 at 2.89 to 2.90 Å) [CuBr₆ octahedron, uneven bonds, angles 85 to 93°]", "Br1, Br2 and Br3": "1 Cu at 2.49 to 2.51 Å, 2 Ag at 2.74 to 3.05 Å and 1 Pb at 2.98 to 3.11 Å", "Br4 and Br5": "2 Ag at 2.71 to 2.84 Å, 1 Cu at 2.89 to 2.90 Å and 1 Pb at 2.94 to 3.04 Å", "Br6": "1 Cu at 2.47 Å, 2 Ag at 2.78 and 3.25 Å and 1 Pb at 3.04 Å"}, "shortest_distances_of_other_pairs_Å": {"Ag–Pb": 3.6, "Ag–Cu": 3.71}, "lowest_mixture_of_other_formulas": [{"formula": "AgBr", "space_group": "Fm-3m", "share_of_atoms": 0.4, "formation_energy_eV_per_atom": -0.436, "structure_is_from": "the Materials Project"}, {"formula": "CuBr2", "space_group": "C2/m", "share_of_atoms": 0.3, "formation_energy_eV_per_atom": -0.422, "structure_is_from": "the Materials Project"}, {"formula": "PbBr2", "space_group": "Pnma", "share_of_atoms": 0.3, "formation_energy_eV_per_atom": -1.055, "structure_is_from": "the Materials Project"}], "energy_above_that_mixture_meV_per_atom": 61}, "notes_on_the_results": {"notes": ["DFT reaches this structure both by itself and after a learned potential has taken the relaxation's first steps. No distortion of lower symmetry was looked for, except any that an order of spins or orbitals brings, so the crystal may be unstable against one.", "Through its 6 Br, Ag1 shares a face with 1 Cu, edges with 3 Pb, and corners with 6 Ag (Ag–Br–Ag 119 to 141°) and 3 Cu. Through its 6 Br, Ag2 shares a face with 1 Pb, edges with 3 Cu, and corners with 6 Ag (Ag–Br–Ag 119 to 141°) and 3 Pb. Through its 6 Br, Pb shares a face with 1 Ag, edges with 3 Ag, and corners with 3 Ag and 6 Cu. Through its 6 Br, Cu shares a face with 1 Ag, edges with 3 Ag, and corners with 3 Ag and 6 Pb.", "The formation energy is relative to fcc Ag, fcc Pb, fcc Cu and solid Br₂.", "The magnetic order is undecided, since the lowest states are too close to rank with confidence.", "It has no gap, as the valence and conduction bands overlap, by at least 0.31 eV.", "With spin–orbit coupling it has no gap, as the valence and conduction bands, of both spins together, overlap by at least 0.33 eV. Without it there is none, as they overlap by at least 0.31 eV. The two overlaps come from different k-points, so a change in them needn't all be the coupling's."], "on_the_method": {"known_error": "On compounds with a large volume per atom in our tests, it missed measured formation enthalpies by 0.06 eV per atom and volumes by 1.7% on average. Its competing phases and elements may have used any of our builds. Put on one zero, their energies agreed within 0.13 meV per atom in nine of ten, but about one magnetic run in fifty ended in another state."}}, "run_times": {"relaxation_and_ground_state": ["The learned potential PET-MAD, first guess at the structure, which DFT may not use (10 atoms): 16 s on 4 vCPUs (AMD EPYC).", "r²SCAN+rVV10 single point, 27 runs: from 8 s (10 atoms, 80 k-points, spin-polarised, light settings) to 2.5 min (20 atoms, 196 k-points, spin-polarised) on 16 vCPUs, summing to 13 min.", "r²SCAN+rVV10 relaxation, 3 runs (10 atoms, spin-polarised): from 16 s (60 k-points, 2 steps) to 90 s (150 k-points, 6 steps) on 16 vCPUs (Intel Xeon), summing to 2.6 min.", "r²SCAN+rVV10 single point with band energies, 5 runs (10 atoms, 392 k-points, spin-polarised): from 87 s (bands at 15 k-points) to 2.8 min (bands at 454 k-points) on 16 vCPUs (Intel Xeon), summing to 9.7 min.", "r²SCAN+rVV10 single point with density of states (10 atoms, 80 k-points, 640-point k-mesh for the density of states, spin-polarised): 26 s on 16 vCPUs (Intel Xeon).", "r²SCAN+rVV10+SOC single point with density of states (10 atoms, 80 k-points, 640-point k-mesh for the density of states): 3.3 min on 16 vCPUs (Intel Xeon).", "r²SCAN+rVV10+SOC single point with band energies (10 atoms, 80 k-points, bands at 18 k-points): 57 s on 16 vCPUs (Intel Xeon).", "Together these used 8.0 vCPU-hours."]}}